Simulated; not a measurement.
{"formula": "Tb5O4(SeO3)2Cl3", "space_group": "C2/m", "property": "barrier to an ion's migration", "of": {"ion": "Cl", "charge": -1, "mechanism": "vacancy", "path": "the easiest"}, "method": {"name": "HSE06 in a supercell, on paths from nudged elastic bands in the learned potential PET-OMat", "program": "Our DFT code, with UPET 0.3.1 and ASE 3.30 for the paths", "known_error": "In our tests on 21 barriers of charged defects in insulators, nearly all of them vacancies, HSE06 missed the measured one by 0.16 eV on average and was too low in 17, where r²SCAN missed by 0.13 eV."}, "notes": ["The barrier is the least energy, above the lowest form of one isolated vacancy, at which the hops that were found join into an endless path. The energy to make the vacancy, its binding to other defects, and zero-point motion are left out.", "The potential's own figures and the size corrections come from structures that the learned potential PET-OMat relaxed and DFT didn't. The potential was trained on PBE, and has no notion of charge.", "Each energy has its own size correction, for the strain between the defect and its periodic copies, which the potential finds in a cell of 300 atoms.", "HSE06 samples the supercell's whole zone with one special k-point.", "An element's sites are numbered in the order in which the structure lists them.", "The search follows a limited number of forms and hops, and can miss a lower path.", "Fixed settings of the search for hops, unless a run says otherwise: BFGS relaxes the defect's forms to 0.015 eV/Å or for 150 steps, whichever comes first. Each hop is first relaxed halfway along, in up to 5 of the roomiest ways past the atoms in between. Only hops that may bear on a barrier, and a few more, get a band, by one of those ways. Another way gets one only if its middle lies below that band's top, so a lower way can be missed. A band starts with 5 to 9 images between its ends, and has springs of 1 eV/Å² and the improved tangent. FIRE moves it to 0.3 eV/Å or for 25 steps, and then, with its top image climbing and looser limits for the others, to 0.04 eV/Å or for 80 steps. A band that passes a resting place is split there. A top image that hasn't settled is then moved on its own, by BFGS. A hop is given up if its ends relax to other places, if over 0.12 eV/Å is left on its top image, or if an atom jumps over 2.2 Å between images. In a larger cell BFGS relaxes each form and saddle to 0.01 eV/Å or for 110 steps, with a saddle kept from moving along its unstable mode, or along its band if none is found. It counts as lost there if its fastest atom's distance to one of its 4 nearest neighbours changes by over 0.3 Å. Any band still running 120 minutes into the search is stopped, and so is any relaxation at 180 minutes.", "Fixed settings of the denser bands in PET-OMat: up to 12 hops that still have no saddle, and may decide the easiest path or the barrier that was asked for, get such bands from two starts, and keep the lower. Those have 7 to 35 images between their ends, whatever number the run has set, and springs of 5 eV/Å². FIRE moves them whole for up to 250 steps, and only then do their top images climb, by BFGS. They are given up 220 minutes into the search, and in this potential the search's other two limits on time are 180 minutes longer than usual.", "Fixed settings of DFT's correction of a hop: it takes up to 10 quasi-Newton steps, which start from the potential's force constants and move no atom over 0.2 Å. They end once the next is predicted to change the energy by under 0.02 eV, or 0.06 after the last that is allowed, and that change is added. A saddle whose first forces reach 0.15 eV/Å (rms) is also tested by a step off it, if any step is left. HSE06 takes its own such steps after the semilocal functional's, from that one's geometry and force constants wherever it has settled the cell.", "The remaining notes are on the crystal's structure and ground state.", "Tb is calculated as trivalent, with its 4f electrons held in the core, so their moment and levels are left out. Its PAW file is pslibrary's, regenerated with an added f projector that was set by agreement with VASP.", "Tb's filled 4f level can really lie above the anions' bands, and narrow the gap greatly.", "The gap in r²SCAN is usually too narrow, unless a real 4f level lies inside it."], "caution": "Some of these results are doubtful; see the notes after them.", "values": {"barrier_eV": 0.74, "path_crosses_the_crystal": "along b", "hops_calculated_in_DFT": [{"between": "Cl2 and Cl1", "length_Å": 3.68, "saddle_above_the_lowest_form_eV": 0.74}], "energy_above_the_lowest_form_eV": {"Cl2": 0.0, "Cl1": 0.42}, "neighbours_of_the_moving_ion": {"at_the_limiting_saddle": "1 Tb at 2.62 Å and 2 Se at 2.86 to 3.12 Å", "nearest_other_atom_there": "O at 2.99 Å", "nearest_Tb_there_had_they_not_moved": "2.48 Å", "nearest_Tb_when_it_is_on_its_lattice_site": "2 at 2.85 Å"}, "size_correction_in_the_barrier_eV": 0.04, "by_the_learned_potential_alone": {"barrier_eV": 0.81, "energies_along_the_limiting_hop_without_size_correction_eV": [0.01, 0.13, 0.38, 0.6, 0.75, 0.77, 0.66, 0.53, 0.48], "limiting_hop_bows_by_Å": 0.4}}, "structure": {"cell": {"a": 12.186, "b": 5.455, "c": 9.811, "beta": 90.62}, "sites": [["Tb", "2a", 0, 0, 0], ["Tb", "4i", 0.2876, 0, 0.8961], ["Tb", "4i", 0.4012, 0, 0.235], ["Se", "4i", 0.0923, 0, 0.3159], ["Cl", "2d", 0, 0.5, 0.5], ["Cl", "4i", 0.1641, 0, 0.6497], ["O", "4i", 0.2257, 0, 0.2843], ["O", "8j", 0.0563, 0.2375, 0.2048], ["O", "8j", 0.1441, 0.2543, 0.9408]], "relaxed_in": "r²SCAN", "starting_structure": "a calculated one from the Materials Project"}, "ground_state": {"method": "r²SCAN", "program": "our DFT code", "energy_above_hull_meV_per_atom": 1, "magnetic_order_without_4f_moments": "none"}, "notes_on_the_results": {"notes": ["The supercell has 60 atoms and repeats every 9.8 Å, with the crystal's lattice held. The vacancy is made by removing Cl⁻, against a uniform background charge, so no polaron goes with it. The lattice is r²SCAN's, and HSE06's own could give another barrier. The potential has no notion of charge, so its own energies may be those of another charge.", "As the potential relaxes it, without DFT, the vacancy is lowest at Cl2. It is 0.49 eV higher at Cl1.", "For comparison, r²SCAN by our DFT code puts the limiting saddle 0.80 eV above the same form of the vacancy, with the same correction for the cell's size, where HSE06 has 0.74. r²SCAN's forces were already small for the vacancy, which it left as the potential had relaxed it.", "On the vacancy as the potential had relaxed it, HSE06 found forces of 0.35 eV/Å (rms), and took 1 step, which moved atoms by up to 0.08 Å. On the saddle as r²SCAN had relaxed it, HSE06 found forces of 0.29 eV/Å (rms), and took 1 step, which moved atoms by up to 0.07 Å.", "Of 6 candidate hops, the potential has a finished band for 5. With no correction for the cell's size, it has the limiting hop's top at 0.77 eV. The lowest hops that this calculation left to the potential are one from Cl2 to Cl1, of 4.36 Å along [2 0 −1], with its top at 1.21 eV; one from Cl2 to Cl2, of 4.54 Å, at 1.42 eV; one from Cl2 to Cl2, of 5.45 Å along b, at 2.31 eV. Those with no finished band include one from Cl1 to Cl1, of 5.45 Å along b, whose roughly relaxed middle lies at 4.22 eV.", "To the potential this lattice is squeezed, with a mean pressure of 1.7 GPa, which can shift its own values.", "In the supercell the potential has 0.77 eV for the saddle that limits its own easiest path, and on the same structures, with no atom moved, a second potential, MACE-MPA-0, has 0.73 eV."]}, "run_times": {"this_property": ["Our DFT code, HSE06 single point, 8 runs: from 61 s (20 atoms, 12 k-points) to 3.0 min (59 atoms, 1 k-point, charged cell) on 16 vCPUs (AMD EPYC), summing to 18 min.", "Our DFT code, r²SCAN single point, 5 runs: from 9 s (20 atoms, 12 k-points) to 27 s (59 atoms, 1 k-point, charged cell) on 4 vCPUs (AMD EPYC), summing to 1.8 min.", "The learned potential PET-OMat, relaxations and nudged elastic bands for a vacancy's hops, then single points of the smaller cell in MACE-MPA-0 (59 atoms, at least 5 paths, minima and saddles relaxed again with 299 atoms): 5.6 min on 16 vCPUs (AMD EPYC).", "The learned potential PET-OMat, finite-difference Hessian to precondition DFT's steps, 3 runs (59 atoms): 34 to 36 s each on 4 vCPUs (Intel Xeon), summing to 1.8 min.", "Together these used 6.4 vCPU-hours."]}}